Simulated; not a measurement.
{"formula": "MoO(PO4)", "space_group": "Cc", "property": "dielectric response", "method": {"name": "r²SCAN+U (U = 2.7 eV on Mo) finite displacements for the vibrations and the Born charges, by forces and Berry phases, and HSE06 perturbation theory for the electronic permittivity, at 0 K, in its magnetic order", "program": "dft", "known_error": "In our tests of this method on magnetic insulators in which HSE06 gave a value, most of them with a U, the electronic permittivity was typically 5% from the measured one (12 crystals, whose mean errors reached 10%), and the static one typically 7% (15, many measured at room temperature, whose mean errors reached 21%), but no tested crystal had a moment on a 4d or 5d metal."}, "notes": ["Perturbation theory here doesn't take r²SCAN with spin, so the electronic permittivity is HSE06's, on the same structure.", "The indices and the reflectance, at normal incidence, hold well below the gap and above the vibrations, and the polarisability is by Clausius and Mossotti's relation. A single permittivity is a mean over directions, and the single index and the reflectance follow from the mean electronic permittivity. The principal indices are listed lowest first, and the birefringence is their spread.", "Tensors have x along a and y in the plane of a and b, and a Born tensor is that of the atom at its site's listed position, with a row for each direction of the field. An element's sites are numbered in the structure's order.", "The listed frequencies are harmonic, at Γ and transverse, with each degenerate set given once. Stability away from Γ wasn't calculated.", "The static permittivity is for a cell that keeps its shape, so it leaves out any part from a piezoelectric strain.", "The remaining notes are on the crystal's structure and ground state.", "The gap in r²SCAN+U may be too narrow, but a U on Mo or W can also open a gap in a crystal that is really a metal.", "r²SCAN+U can choose the wrong magnetic order, or give one to a crystal that really has none.", "A U can give moments to a compound with one d electron that really has none, as it does the metal SrVO₃, and VO₂, whose ions really pair."], "caution": "The crystal's structure or ground state is in some doubt; see the notes after the results.", "structure": {"cell": {"a": 7.456, "b": 7.125, "c": 7.38, "beta": 117.78}, "sites": [["Mo", "4a", 0, 0.2311, 0], ["P", "4a", 0.2071, 0.3667, 0.7092], ["O", "4a", 0.0513, 0.4933, 0.5417], ["O", "4a", 0.1019, 0.2342, 0.7935], ["O", "4a", 0.2131, 0.1681, 0.212], ["O", "4a", 0.3104, 0.2391, 0.6181], ["O", "4a", 0.3667, 0.4866, 0.8818]], "relaxed_in": "r²SCAN+U (U = 2.7 eV on Mo)", "starting_structure": "a calculated one from the Materials Project"}, "values": {"static_permittivity": 8.59, "electronic_permittivity": 3.61, "ionic_permittivity": 4.98, "refractive_index": 1.9, "principal_refractive_indices": [1.838, 1.923, 1.937], "birefringence": 0.099, "reflectance_below_the_gap": 0.096, "electronic_polarisability_Å3_per_formula_unit": 9.63, "static_permittivity_tensor": [[9.8, 0, -0.21], [0, 7.34, 0], [-0.21, 0, 8.62]], "electronic_permittivity_tensor": [[3.75, 0, 0.01], [0, 3.38, 0], [0.01, 0, 3.7]], "born_charges_e": [{"site": "Mo", "mean": 5.4, "tensor": [[5.77, 0.57, 0.3], [1.42, 4.44, -0.07], [0.36, 0.75, 5.98]]}, {"site": "P", "mean": 4.82, "tensor": [[5.13, 0.05, -0.38], [0.12, 4.83, -0.04], [-0.68, -0.03, 4.5]]}, {"site": "O1", "mean": -2.0, "tensor": [[-1.32, 0.69, -0.4], [0.54, -2.97, 0.84], [-0.34, 1.03, -1.7]]}, {"site": "O2", "mean": -2.22, "tensor": [[-3.07, -0.89, 1.41], [-1.01, -1.54, 0.59], [1.35, 0.5, -2.05]]}, {"site": "O3", "mean": -1.71, "tensor": [[-1.58, 0.02, -1.4], [0.03, -0.62, 0.13], [-1.39, 0.12, -2.94]]}, {"site": "O4", "mean": -2.18, "tensor": [[-3.48, 0.62, 1.14], [0.85, -1.4, -0.38], [1.31, -0.41, -1.65]]}, {"site": "O5", "mean": -2.11, "tensor": [[-1.46, -0.86, -0.67], [-0.8, -2.74, -1.14], [-0.61, -1.33, -2.14]]}], "infrared_active_frequencies_cm-1": [112, 139, 143, 147, 169, 192, 197, 217, 222, 262, 271, 293, 296, 298, 309, 327, 355, 371, 402, 420, 440, 456, 462, 524, 538, 604, 618, 623, 644, 886, 968, 978, 990, 995, 1009, 1025, 1042, 1061, 1144], "permittivity_that_each_adds": [0.0, 0.04, 0.0, 0.08, 0.0, 0.02, 0.24, 0.03, 0.14, 0.15, 0.09, 0.37, 0.09, 0.18, 0.71, 0.0, 0.06, 0.11, 0.25, 0.67, 0.04, 0.0, 0.21, 0.0, 0.03, 0.01, 0.0, 0.02, 0.01, 0.32, 0.0, 0.47, 0.23, 0.35, 0.0, 0.0, 0.02, 0.0, 0.0], "other_optical_frequencies_cm-1": [], "highest_polar_longitudinal_frequency_cm-1": 1185}, "ground_state": {"method": "r²SCAN+U", "program": "dft", "energy_above_hull_meV_per_atom": 6, "magnetic_order": "antiferromagnetic"}, "notes_on_the_results": {"notes": ["Of the 4.98 that the ions add to the mean permittivity, 0.71 comes from the vibration at 309 cm⁻¹ (kinetic energy 64% O and 36% Mo), 0.67 from that at 420 cm⁻¹ (86% O and 13% Mo) and 0.47 from that at 978 cm⁻¹ (59% O and 41% P). The lowest vibration that adds 0.1 or more is at 197 cm⁻¹ (87% O), and adds 0.24. The polar vibrations' mean frequency, weighted by what each adds and taken over inverse squares, is 343 cm⁻¹. That leaves out those under 147 cm⁻¹, which together add only 0.05.", "The lowest optical vibration's kinetic energy is 86% O and 12% P, and the highest one's 72% O and 27% P.", "For comparison, the crystal was relaxed again and calculated wholly in PBEsol, with a U of 4.38 eV on Mo. Its volume there is 0.6% larger. Its gap on the k-mesh is then 1.67 eV. That gives a mean electronic permittivity of 4.11 and a static one of 9.71, with the lowest vibration at 100 cm⁻¹. That relaxation, and any run in PBEsol with phonons or Berry phases, count in this record's times, but not in its values.", "The remaining notes are on the crystal's structure and ground state.", "The crystal lies 6 meV per atom above another structure of this formula, one from the Materials Project in space group P4/n."]}, "run_times": {"this_property": ["r²SCAN+U finite-difference Γ-point phonons with their ground state (28 atoms, 48 k-points, spin-polarised): 9.8 min on 16 vCPUs (AMD EPYC).", "r²SCAN+U single point with Berry-phase polarisation, 37 runs (28 atoms, 4×4×4 k-mesh, spin-polarised): 44 s to 4.5 min each on 4 vCPUs, summing to 63 min.", "r²SCAN+U single point with Berry-phase polarisation, 3 runs (28 atoms, 4×4×4 k-mesh, spin-polarised): 4 s each on one H100 GPU, summing to 12 s.", "r²SCAN+U single point with Berry-phase polarisation, 3 runs (28 atoms, 4×4×4 k-mesh, spin-polarised): 26 to 32 s each on 16 vCPUs, summing to 89 s.", "HSE06 single point (28 atoms, 16 k-points, spin-polarised): 5.2 min on 16 vCPUs (Intel Xeon 6975P-C).", "HSE06 DFPT permittivity and Born charges with their ground state (28 atoms, 16 k-points, further k-points of its own for the field's response, spin-polarised): 6.6 min on 32 vCPUs (AMD EPYC).", "PBEsol+U single point, 3 runs (28 atoms, spin-polarised): from 39 s (36 k-points) to 80 s (5×5×5 k-mesh) on 4 vCPUs (Intel Xeon), summing to 2.8 min.", "PBEsol+U search for the lowest filling of the orbitals (28 atoms, 8 k-points, spin-polarised, light settings): 59 s on 4 vCPUs (Intel Xeon 6975P-C).", "PBEsol+U relaxation (28 atoms, 36 k-points, spin-polarised, 7 steps): 29 s on 16 vCPUs (AMD EPYC).", "PBEsol+U single point with band energies, 2 runs (28 atoms, 5×5×5 k-mesh, spin-polarised): 1.8 min (bands at 20 k-points) and 4.9 min (bands at 76 k-points) on 4 vCPUs (Intel Xeon).", "PBEsol+U DFPT Γ-point phonons, permittivity and Born charges with their ground state (28 atoms, 48 k-points, further k-points of its own for the field's response, spin-polarised): 3.0 min on 16 vCPUs (AMD EPYC).", "Together these used 14 vCPU-hours and 12 s of an H100."]}}